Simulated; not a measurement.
{"formula": "CaTiF6", "space_group": "C2/m", "property": "spin–orbit splittings at the band edges", "method": {"name": "r²SCAN with spin–orbit coupling", "program": "dft", "known_error": "In our tests on 11 semiconductors with no atom heavier than tellurium, r²SCAN's split-off energies were typically 5% under the measured ones (in Carrier and Wei, arXiv:cond-mat/0403409), while its gaps are usually too narrow, and its spin splittings have had only one test against measurement (Sakano et al., arXiv:1205.3005)."}, "notes": ["The bands, and so the gap, were made self-consistent with spin–orbit coupling, with no atom moved.", "The crystal has an inversion, which with time reversal keeps every level twofold, so no band's spins are split.", "Coordinates of k are in the reciprocal axes of the conventional cell.", "The remaining notes are on the crystal's structure and ground state.", "The gap of a halide in r²SCAN is typically 25 to 35% too narrow, by our tests."], "values": {"r²SCAN_gap_without_the_coupling_eV": 5.4, "r²SCAN_gap_with_the_coupling_eV": 5.39, "valence_top_at": "near k = (0.67, 0, 0)", "conduction_bottom_at": "Γ", "valence_spin_splitting_meV": 0, "valence_spin_splitting_coefficient_α_eV_Å": 0, "conduction_spin_splitting_meV": 0, "conduction_spin_splitting_coefficient_α_eV_Å": 0}, "structure": {"cell": {"a": 9.94, "b": 5.829, "c": 5.74, "beta": 125.23}, "sites": [["Ca", "2a", 0, 0, 0], ["Ti", "2d", 0, 0.5, 0.5], ["F", "4i", 0.2739, 0, 0.3363], ["F", "8j", 0.0311, 0.2731, 0.7572]], "relaxed_in": "r²SCAN", "starting_structure": "a calculated one from the Alexandria database"}, "ground_state": {"method": "r²SCAN", "program": "dft", "energy_above_hull_meV_per_atom": 0, "magnetic_order": "none"}, "notes_on_the_results": {"notes": ["Without the coupling, the conduction edge at the zone-boundary point k = (1, 0, 0) has three levels within 189 meV. With it, the second pair of levels there lies 165 meV higher than the first, and the third 198 meV higher. The closest fit to one threefold level has a split-off energy of 38 meV. That doesn't count as a value, since unrelated levels can fit so small an energy by chance.", "Without the coupling, the valence edge isn't a threefold level that lies clear of the other bands, so it gets no split-off energy."]}, "run_times": {"this_property": ["r²SCAN+SOC single point with band energies (8 atoms, 4×4×4 k-mesh, with a search for the band edges over many further k-points): 9 s on 16 vCPUs (AMD EPYC)."]}}